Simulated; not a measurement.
{"material": "amorphous Ti₆₂Hf₃₀Ta₈ oxide", "nominal_atomic_percent": {"Hf": 9.87, "O": 67.11, "Ta": 2.63, "Ti": 20.39}, "how_its_cells_were_made": "The learned potential PET-MAD-S 1.6 cooled 6 melts of about 99 atoms (starting temperature 3600 to 4400 K) at 79 to 96 K/ps, with its pressure corrected to DFT's, to 45% of their starting temperature, and then to 300 K in a few ps. VASP, in r²SCAN+rVV10 without spin, then relaxed each glass's atoms and volume at 0 K. Springs kept the hot anions from pairing. So fast a quench leaves more disorder than a real glass has, and the composition may really crystallise or unmix.", "cells": 6, "density": {"method": "The volume that VASP's r²SCAN+rVV10 gave after the learned potential's quench.", "known_error": "It was 4% from the measured density (root mean square) in 45 oxide glasses and dense films.", "g_per_cm3": 5.97}, "thermal_conductivity": {"method": "Calculated by the harmonic theory of Allen and Feldman, in r²SCAN+rVV10 without spin, by our plane-wave PAW DFT code. That relaxed each cell's atoms again at its volume, to 0.003 eV/Å, and found its force constants by perturbation theory, at 500 eV and Γ. They were interpolated to 4×4×4 wavevectors, with the long-ranged forces of the Born charges. A mode's diffusivity sums its couplings to the others by the heat flux, and we gave that sum's delta function a Gaussian's standard deviation of 1.2 to 1.3 meV, which is four spacings of the lower half of the modes. The modes have Bose–Einstein statistics, and the structure is frozen at every temperature. Anharmonicity, the long free paths of sound waves, any electrons' heat and a film's interfaces are left out.", "known_error": "It usually reads low, and it failed its check on films. For about 55 bulk oxide glasses at room temperature, it gave a median 0.8 of the measured value, and 0.65 to 1.1 for eight in ten. About a quarter of those were measured as diffusivities, which we multiplied by our own heat capacities. For 19 oxide and nitride films the median was 0.8 too, but that range was 0.5 to 1.6, and it predicted the changes between one laboratory's films no better than assuming none. In–Zn and In–Ga–Zn oxides read 0.45 to 0.75, and no oxide of Hf or Zr could be checked. Other temperatures are nearly unchecked, and the cold values can be much lower still, as Si₃N₄'s was at 100 K.", "numerical_tests": "In tests on three to fourteen oxide cells each, other k-points, a higher cutoff or HSE06 moved the value at 300 K by under 2%. Twice the atoms moved Al₂O₃'s by 2%, and SiO₂'s by −1 ± 8%. VASP's force constants, with our own sum, agreed within 3% in two cells.", "cautions": ["Some of these results are doubtful; see the notes after them."], "at_300_k_w_per_m_k": 0.936, "its_standard_error_over_the_cells": 0.01, "by_cell_at_300_k_w_per_m_k": {"1": 0.894, "2": 0.913, "3": 0.992, "4": 0.93, "5": 0.946, "6": 0.942}, "thermal_diffusivity_at_300_k_mm2_per_s": 0.367, "by_temperature_w_per_m_k": {"100 K": 0.414, "150 K": 0.604, "200 K": 0.75, "250 K": 0.858, "300 K": 0.936, "400 K": 1.04, "500 K": 1.09, "600 K": 1.13}, "notes_on_the_results": {"cautions": ["In cell 5, the Bragg reflections are near or over our limit for a glass, so there may be some crystalline order.", "In cell 2, some interpolated modes away from Γ are imaginary, and are left out."]}}, "minimum_thermal_conductivity": {"method": "Cahill and Pohl's formula, for comparison, with the speeds of sound from Voigt's averages of VASP's r²SCAN+rVV10 elastic constants. For those a learned potential proposed how the ions follow a strain.", "known_error": "For about 75 oxides and nitrides, the value at 300 K was a median 1.0 times the measured one, and 0.7 to 1.6 for eight in ten. Such cells' Young's moduli average about a fifth under the measured ones, so the speeds are probably a tenth low.", "longitudinal_and_transverse_speeds_km_per_s": [5.28, 2.77], "at_300_k_w_per_m_k": 1.0, "at_high_temperature_w_per_m_k": 1.2}, "thermodynamics": {"method": "Our harmonic sums over the same r²SCAN+rVV10 modes of our DFT code, at constant volume.", "known_error": "They weren't checked against measurements. They leave out anharmonicity, expansion, the glass transition and the configurational entropy.", "heat_capacity_j_per_g_k": {"100 K": 0.163, "150 K": 0.256, "200 K": 0.33, "250 K": 0.386, "300 K": 0.428, "400 K": 0.482, "500 K": 0.513, "600 K": 0.532}, "vibrational_entropy_at_300_k_j_per_k_and_mole_of_atoms": 18.3, "zero_point_energy_mev_per_atom": 72.6}, "vibrations": {"method": "Our sums over the same harmonic r²SCAN+rVV10 modes and Allen–Feldman diffusivities of our DFT code, with the cells pooled. A participation ratio is 1 where all atoms share a mode's energy equally.", "known_error": "They weren't checked against measurements. In four cells of various glasses, VASP's wavenumbers agreed within about 5 cm⁻¹ (root mean square). So small a cell describes the lowest band poorly, and overstates a localised mode's participation ratio.", "columns": ["per cent of the modes", "their mean diffusivity in mm²/s", "per cent of the conductivity at 300 K", "their mean participation ratio at Γ", "per cent of the infrared intensity at Γ, by the Born charges of every cell"], "by_wavenumber_per_cm": {"0 to 50": [1.5, 0.876, 4.8, 0.13, 0.1], "50 to 100": [6.0, 0.507, 11.1, 0.21, 0.7], "100 to 150": [7.8, 0.412, 11.6, 0.29, 1.6], "150 to 200": [8.0, 0.377, 10.6, 0.39, 3.3], "200 to 250": [8.5, 0.361, 10.3, 0.43, 5.5], "250 to 300": [8.0, 0.362, 9.3, 0.44, 7.5], "300 to 350": [7.7, 0.345, 8.1, 0.44, 10.1], "350 to 400": [7.4, 0.33, 7.0, 0.43, 9.9], "400 to 450": [7.7, 0.317, 6.5, 0.4, 10.2], "450 to 500": [7.2, 0.299, 5.3, 0.39, 11.2], "500 to 550": [6.2, 0.3, 4.2, 0.36, 10.2], "550 to 600": [5.3, 0.282, 3.1, 0.32, 9.0], "600 to 650": [4.6, 0.292, 2.5, 0.3, 6.4], "650 to 700": [3.2, 0.274, 1.4, 0.26, 4.4], "700 to 750": [2.6, 0.328, 1.3, 0.28, 2.3], "750 to 800": [2.8, 0.343, 1.3, 0.25, 2.8], "800 to 850": [2.2, 0.301, 0.8, 0.21, 2.0], "850 to 900": [2.0, 0.297, 0.6, 0.14, 1.6], "900 to 950": [0.9, 0.185, 0.1, 0.08, 1.0], "950 to 1000": [0.2, 0.155, 0.0, 0.05, 0.2]}}, "dielectric_response": {"method": "Perturbation theory in r²SCAN+rVV10 by our DFT code, on a shifted 2×2×2 mesh, with the ions' part from the harmonic modes at Γ. One soft mode can dominate that part in a cell, so these are medians over every cell.", "known_error": "These weren't themselves checked against measurements. In 356 oxide cells both constants were a median 2% above those of a method in VASP, whose static constant erred by about 25% against measured oxides. That one was 1.6 to 1.8 times too high for five of nine films with much La or Zr, and only 0.4 to 0.6 of the four highest measured constants, those of Nb₂O₅, SrTa₂O₆, LaLuO₃ and a bismuth borate.", "electronic_dielectric_constant": 5.03, "static_dielectric_constant": 26.4, "mean_born_charges_e": {"Hf": 5.34, "O": -2.57, "Ta": 6.37, "Ti": 5.09}}, "run_times": ["r²SCAN+rVV10 relaxation, perturbation theory with a field and Allen–Feldman sums in our DFT code, 6 runs (97 to 101 atoms): 580 to 789 s each on 16 vCPUs (AMD EPYC)."]}